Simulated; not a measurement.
{"formula": "LiAgZn2F6", "space_group": "C2/c", "property": "spin–orbit splittings at the band edges", "method": {"name": "r²SCAN with spin–orbit coupling", "program": "dft", "known_error": "In our tests on 11 semiconductors with no atom heavier than tellurium, r²SCAN's split-off energies were typically 5% under the measured ones (in Carrier and Wei, arXiv:cond-mat/0403409), while its gaps are usually too narrow, and its spin splittings have had only one test against measurement (Sakano et al., arXiv:1205.3005)."}, "notes": ["The bands, and so the gap, were made self-consistent with spin–orbit coupling, with no atom moved.", "The crystal has an inversion, which with time reversal keeps every level twofold, so no band's spins are split.", "Coordinates of k are in the reciprocal axes of the conventional cell.", "The remaining notes are on the crystal's structure and ground state.", "r²SCAN puts Cu's and Ag's filled d levels too high, so such a compound's gap is typically 1 to 2 eV too narrow, and can close."], "structure": {"cell": {"a": 9.433, "b": 11.078, "c": 6.079, "beta": 113.72}, "sites": [["Li", "4e", 0, 0.1817, 0.25], ["Ag", "4e", 0, 0.8938, 0.25], ["Zn", "8f", 0.1441, 0.4117, 0.6684], ["F", "8f", 0.0944, 0.2548, 0.5448], ["F", "8f", 0.1105, 0.4439, 0.9642], ["F", "8f", 0.1347, 0.077, 0.1895]], "relaxed_in": "r²SCAN", "starting_structure": "a calculated one from the Alexandria database"}, "values": {"r²SCAN_gap_without_the_coupling_eV": 2.42, "r²SCAN_gap_with_the_coupling_eV": 2.31, "valence_top_at": "zone-boundary point k = (0, 1, 0)", "conduction_bottom_at": "Γ", "valence_spin_splitting_meV": 0, "valence_spin_splitting_coefficient_α_eV_Å": 0, "conduction_spin_splitting_meV": 0, "conduction_spin_splitting_coefficient_α_eV_Å": 0}, "ground_state": {"method": "r²SCAN", "program": "dft", "energy_above_hull_meV_per_atom": 94, "magnetic_order": "none"}, "notes_on_the_results": {"notes": ["Without the coupling, neither edge is a threefold level that lies clear of the other bands, so no split-off energy is given."]}, "run_times": {"this_property": ["r²SCAN+SOC single point with band energies (20 atoms, 36 k-points, with a search for the band edges over many further k-points): 27 s on 16 vCPUs (Intel Xeon)."]}}